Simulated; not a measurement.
{"formula": "BaSm2PtO5", "space_group": "P4/mbm", "property": "surface energy and band edges", "of": {"face": "(0 0 1)", "terminations": ["half a plane of O, with Sm2O at 1.44 Å beneath it as cut", "half a plane of O, with BaPt at 1.51 Å beneath it as cut"]}, "method": {"name": "r²SCAN on a slab, with HSE06 for the band edges that are marked so", "program": "our DFT code", "known_error": "In our tests on ten faces, ionisation energies were on average 0.4 eV off in HSE06 and 0.8 in r²SCAN, and up to 1.1 and 1.7 too low (MgO), and seven faces' affinities 0.3 and 0.4 eV off on average, and up to 0.9 and 1.2; the surface energy is untested."}, "notes": ["The band edges are the crystal's own, and leave out the face's states in the gap, which either side may hold.", "The cut leaves half of one plane on each side, and a face that ends in a whole plane can have very different values.", "The cut breaks 13.4 Ba–O (2.96 to 2.99 Å), 13.4 Sm–O (2.28 to 2.55 Å) and 4.5 Pt–O (2.01 Å) bonds per nm², for the two new faces together.", "The slab's two sides differ, so its energy and stress are their means, and any pair of numbers is in the order of the terminations.", "The band edges leave out the 4f levels of Sm, which may really lie in the gap and set the ionisation energy or the affinity.", "The slab is bare and stoichiometric. A learned potential (PET-OMat) chose its cut and starting positions, from which r²SCAN relaxed it, with its middle held. A reconstruction may have been missed.", "The remaining notes are on the crystal's structure and ground state.", "Sm is calculated as trivalent, with its 4f electrons held in the core, so their moment and levels are left out. Its PAW file is pslibrary's, regenerated with an added f projector that was set by agreement with VASP.", "Sm's empty 4f level may really lie below the conduction band, and narrow the gap.", "The gap in r²SCAN is usually too narrow, unless a real 4f level lies inside it.", "With spin–orbit coupling a gap in r²SCAN is usually too narrow, so it needn't be nearer the real one than the gap without.", "The ground state's values with spin–orbit coupling are our DFT code's without it, plus the changes that VASP finds in r²SCAN, since our DFT code can't add it with our PAW files that hold 4f electrons in the core."], "caution": "Some of these results are doubtful; see the notes after them.", "values": {"mean_surface_energy_J_per_m2": 1.54, "ionisation_energy_eV": [5.54, 4.61], "electron_affinity_eV": [2.6, 1.67], "ionisation_energy_hse06_eV": [6.32, 5.37], "electron_affinity_hse06_eV": [2.43, 1.48], "empty_surface_states_below_conduction_bottom_eV": 1.68, "mean_tensile_surface_stress_averaged_over_directions_N_per_m": -0.1, "outer_atoms_move_out_from_slab_middle_A": [{"O": -0.31}, {"O": 0.19}]}, "structure": {"cell": {"a": 6.683, "c": 5.915}, "sites": [["Ba", "2a", 0, 0, 0], ["Sm", "4h", 0.1734, 0.6734, 0.5], ["Pt", "2d", 0, 0.5, 0], ["O", "2b", 0, 0, 0.5], ["O", "8k", 0.3603, 0.8603, 0.256]], "relaxed_in": "r²SCAN", "starting_structure": "a measured one from the Crystallography Open Database", "slab": {"atoms": 108, "thickness_A": 17.7, "surface_cell": {"a": 6.68, "b": 13.37, "gamma": 90.0}}}, "ground_state": {"method": "r²SCAN", "program": "our DFT code", "energy_above_hull_meV_per_atom": 0, "magnetic_order_without_4f_moments": "none"}, "notes_on_the_results": {"notes": ["Relaxing doubles the face's cell.", "It moves O atoms by up to 2.1 Å, so the values are of a face that has rearranged, and may no longer end as it was cut.", "The values leave out spin–orbit coupling, which takes the crystal's gap from 2.94 to 2.80 eV, and can move both band edges.", "The remaining notes are on the crystal's structure and ground state.", "The ground state's band edges weren't searched for again with spin–orbit coupling, so its gap with that may be too wide."]}, "run_times": {"this_property": ["The learned potential PET-OMat, first guess at the structure, which DFT may not use (18 atoms): 10 s on 4 vCPUs (AMD EPYC).", "The learned potential PET-OMat, screening and relaxations of candidate slabs, 3 runs (at most 128 atoms): from 1.8 min (1 face) to 13 min (13 faces) on 16 vCPUs, summing to 17 min.", "Our DFT code, r²SCAN relaxation in a fixed cell, 8 runs (cell with vacuum): from 28 s (36 atoms, 9 k-points, 6 steps) to 1.9 min (108 atoms, 6 k-points, 7 steps) on 16 vCPUs (AMD EPYC), summing to 6.8 min.", "Our DFT code, r²SCAN single point, 8 runs (cell with vacuum): from 24 s (54 atoms, 9 k-points) to 67 s (108 atoms, 6 k-points) on 16 vCPUs (AMD EPYC), summing to 5.2 min.", "Our DFT code, r²SCAN single point, 9 runs: from 14 s (18 atoms, 54 k-points) to 58 s (72 atoms, 2 k-points, cell with vacuum) on 4 vCPUs (AMD EPYC), summing to 5.0 min.", "Our DFT code, r²SCAN single point with band energies, 4 runs (cell with vacuum): from 71 s (54 atoms, 12 k-points, bands at 22 k-points) to 2.8 min (108 atoms, 6 k-points, bands at 14 k-points) on 16 vCPUs (AMD EPYC), summing to 7.2 min.", "Our DFT code, r²SCAN single point with band energies, 2 runs (18 atoms, 36 k-points, bands at 1 k-point): 11 to 12 s each on 4 vCPUs (AMD EPYC).", "Our DFT code, HSE06 single point with band energies (18 atoms, 36 k-points, bands at 3 k-points): 2.0 min on 16 vCPUs (AMD EPYC).", "Our DFT code, HSE06 single point, 4 runs (cell with vacuum): from 5.4 min (36 atoms, 9 k-points) to 85 min (54 atoms, 4 k-points) on 16 vCPUs (AMD EPYC), summing to 2.1 h.", "Together these used 44 vCPU-hours.", "These runs were for 4 cuts of its faces together."]}}